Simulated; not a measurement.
{"formula": "Se2S", "space_group": "C2", "property": "point defect", "of": {"defect": "P on S's site"}, "method": {"name": "r²SCAN+rVV10 supercell at one k-point, searched from several starting structures in PBEsol, corrected for its size, and set against HSE06's band edges", "program": "VASP 6.6.1, with our DFT code for the band edges and the permittivity, and pydefect 0.10.1 for the correction", "known_error": "Twenty-four acceptors' levels were 0.26 eV from measured ones on average, and mostly too deep; formation energies were 0.5 eV off for Schottky and Frenkel pairs, nearly all in halides, and a like calculation of neutral oxygen vacancies was 0.8 eV off."}, "notes": ["Charges from +1 to −1 were calculated, in a supercell of 48 atoms whose images lie 11.5 Å apart. There, at one mean-value k-point, away from Γ, VASP relaxed ten defect structures with PBEsol, and then, with r²SCAN+rVV10, the best at each charge that the defect held. A relaxation stops, often at its first step in the second functional, once it is predicted to gain under 4 meV more in the first or 8 meV in the second, and that gain is counted. One that runs out of steps may have up to 50 meV left. The size correction (after Kumagai and Oba) uses a static permittivity of 6.5 to 12.2 by axis.", "Only the nearest neighbours are listed, so longer bonds may be left out.", "The remaining notes are on the crystal's structure and ground state.", "The gap in r²SCAN+rVV10 is typically 20 to 30% too narrow, by our tests."], "caution": "Some of these results are doubtful; see the notes after them.", "values": {"host_band_gap_eV": 2.05, "stable_charges": [0, -1], "transition_levels": [{"charges": "0/-1", "above_valence_band_eV": 0.82, "below_conduction_band_eV": 1.23}], "formation_energy_with_fermi_level_at_valence_band_top_eV": {"+1": 2.12, "0": 1.45, "-1": 2.27}, "formation_energy_with_fermi_level_in_mid_gap_eV": 1.25, "growth_for_these_energies": {"favours_the_defect": "most", "chemical_potentials_from_elements_at_0_K_eV": {"P": -0.78, "S": 0.0}, "in_equilibrium_with": ["the phases into which the crystal would decompose, in its place", "elemental S", "solid P₂S₇ from the Materials Project"]}, "unpaired_electrons": {"0": 1, "-1": 0}, "capture_of_a_carrier": {"charge_before": 0, "captures": "electron", "zero_phonon_line_eV": 1.23, "relaxation_energy_eV": 0.17, "mean_phonon_energy_meV": 23, "huang_rhys_factor": 7.3, "classical_barrier_to_nonradiative_capture_eV": 1.66, "emission_peak_if_radiative_eV": 1.06, "emission_width_at_300_K_eV": 0.23}}, "structure": {"cell": {"a": 7.288, "b": 4.448, "c": 4.824, "beta": 90.69}, "sites": [["Se", "4c", 0.1148, 0, 0.3256], ["S", "2a", 0, 0.6933, 0]], "relaxed_in": "r²SCAN+rVV10", "starting_structure": "a calculated one from the Alexandria database"}, "ground_state": {"method": "r²SCAN+rVV10", "program": "our DFT code", "energy_above_hull_meV_per_atom": 35, "magnetic_order": "none"}, "notes_on_the_results": {"notes": ["Aligned by the mean electrostatic potential, HSE06's valence-band top lies 0.25 eV below r²SCAN+rVV10's, and its conduction-band bottom 0.33 eV above r²SCAN+rVV10's, whose gap is 1.46 eV with the supercell's settings. Unless it is said below, a deep level stays put while those edges move, so its depth changes by that edge's shift.", "At a charge of −1, it has 3 Se at 2.28 to 2.67 Å, where S had 2 Se at 2.24 Å, and lies 0.3 Å off the site. At a charge of 0, with one unpaired electron and 47% of the atoms' spin on one Se, it has 3 Se at 2.31 to 2.39 Å, where S had 2 Se at 2.24 Å, and lies 0.3 Å off the site, and one Se atom has moved 0.7 Å towards the defect's site.", "At a charge of +1 it or the atoms near it can rearrange, but the best such structure that was found misses being stable by 0.67 eV where it comes nearest: it has 2 Se at 2.30 to 2.37 Å and 1 S at 2.40 Å, where S had 2 Se at 2.24 Å, and lies 0.6 Å off the site, and one S atom has moved 1.3 Å towards the defect's site.", "These energies put the crystal 35 meV per atom above its competing phases of other formulas, so it is taken as level with them, which narrows the chemical potentials' range or fixes them.", "At a charge of 0 the defect can capture an electron from the conduction-band bottom, which frees 1.23 eV. The atoms then move, by 4.0 amu^½ Å in mass-weighted distance, and give 0.17 eV to phonons, so the emission peaks at 1.06 eV. By the forces that set off that motion, the phonons' mean energy is 23 meV, and so the Huang–Rhys factor is 7.3. That makes the band 0.15 eV wide at half its height in the cold, and 0.23 eV at 300 K. The two states' parabolas cross 1.7 eV up, which is the classical barrier to capture without light. Any error in HSE06's gap passes into these energies. Stiff modes rule the phonons' mean energy, so the Huang–Rhys factor is a lower bound. In our tests in GaN, this method's emission peaks were 0.15 to 0.9 eV too low."]}, "run_times": {"this_property": ["Our DFT code, r²SCAN single point, 2 runs (3 atoms): 6 s (128 k-points) and 9 s (486 k-points) on 4 vCPUs (Intel Xeon).", "Our DFT code, r²SCAN single point with band energies, 3 runs (3 atoms, 128 k-points): from 6 s (bands at 27 k-points) to 11 s (bands at 215 k-points) on 4 vCPUs (Intel Xeon), summing to 24 s.", "Our DFT code, HSE06 single point with band energies (3 atoms, 180 k-points, bands at 7 k-points): 59 s on 16 vCPUs (Intel Xeon).", "Our DFT code, r²SCAN single point with band energies (3 atoms, 240 k-points, bands at 4 k-points): 4 s on 4 vCPUs (AMD EPYC).", "Our DFT code, r²SCAN DFPT Γ-point phonons, permittivity and Born charges with their ground state (3 atoms, 180 k-points, further k-points of its own for the field's response): 17 s on 16 vCPUs (Intel Xeon).", "pydefect, finite-size charge corrections, 11 runs: 2 to 3 s each on 4 vCPUs (AMD EPYC), summing to 23 s.", "Its runs, timed or not, include those on the perfect crystal, and any on an element, but not those behind its hull of competing phases."]}}